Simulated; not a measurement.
{"formula": "Ga2VMoO6", "space_group": "C2/c", "property": "surface energy and band edges", "of": {"face": "(1 0 0)", "terminations": ["Ga, with O at 0.59 Å beneath it as cut", "Ga, with O at 0.59 Å beneath it as cut"]}, "method": {"name": "r²SCAN+U (U = 1 eV on V and 2.7 eV on Mo) on a slab, with HSE06 for the band edges that are marked so", "program": "dft", "known_error": "Magnets with a gap are untested, and on ten faces of other crystals ionisation energies were on average 0.8 eV too low in r²SCAN and 0.4 eV off in HSE06, and up to 1.7 and 1.1 too low. No slab in those tests had a U."}, "notes": ["The slab was started in the crystal's magnetic order, and no other was tried at the face.", "The band edges are the crystal's own, and leave out the face's states in the gap, which either side may hold.", "The moments are sizes, for each element's outermost atoms, however deep those lie. Each is within a sphere whose radius is about 0.4 of its atom's shortest bond, so a change in that bond at the face changes the value by that alone.", "The cut breaks 8.1 Ga–O (1.85 Å) bonds per nm², for the two new faces together.", "The slab's two sides end in the same planes, but their atoms may lie differently, so its energy and stress are their means, and any pair of numbers has one for each.", "The slab is bare and stoichiometric. A learned potential (PET-OMat) chose its cut and starting positions, from which r²SCAN+U relaxed it, with its middle held. A reconstruction may have been missed.", "The remaining notes are on the crystal's structure and ground state.", "The gap in r²SCAN+U may be too narrow, but a U on Mo or W can also open a gap in a crystal that is really a metal.", "r²SCAN+U can choose the wrong magnetic order, or give one to a crystal that really has none."], "caution": "Some of these results are doubtful; see the notes after them.", "structure": {"cell": {"a": 10.838, "b": 8.887, "c": 5.553, "beta": 112.55}, "sites": [["Ga", "8f", 0.2086, 0.0864, 0.1925], ["V", "4e", 0, 0.4018, 0.25], ["Mo", "4e", 0, 0.7623, 0.25], ["O", "8f", 0.1074, 0.2574, 0.1627], ["O", "8f", 0.1066, 0.4184, 0.6642], ["O", "8f", 0.1497, 0.0679, 0.8332]], "relaxed_in": "r²SCAN+U (U = 1 eV on V and 2.7 eV on Mo)", "starting_structure": "a calculated one from the Alexandria database", "slab": {"atoms": 160, "thickness_A": 20.0, "surface_cell": {"a": 10.51, "b": 10.45, "gamma": 116.0}}}, "values": {"mean_surface_energy_J_per_m2": 1.4, "ionisation_energy_eV": [5.99, 5.59], "electron_affinity_eV": [4.21, 3.81], "ionisation_energy_hse06_eV": [5.81, 5.41], "electron_affinity_hse06_eV": [3.57, 3.17], "filled_surface_states_above_valence_top_eV": 0.45, "empty_surface_states_below_conduction_bottom_eV": 0.23, "mean_tensile_surface_stress_averaged_over_directions_N_per_m": 0.9, "outer_atoms_move_out_from_slab_middle_A": [{"Ga": {"least": -0.47, "greatest": 0.48}}, {"Ga": {"least": -0.15, "greatest": 0.13}}], "moment_within_spheres_of_topmost_atoms_μB": [{"Mo": 1.02, "V": 1.5}, {"Mo": 1.04, "V": 1.5}], "their_moment_within_spheres_in_the_crystal_μB": [{"Mo": 1.77, "V": 1.51}, {"Mo": 1.77, "V": 1.51}]}, "ground_state": {"method": "r²SCAN+U", "program": "dft", "energy_above_hull_meV_per_atom": 92, "magnetic_order": "antiferromagnetic", "kind_of_order_is_decided_in_this_method": false}, "notes_on_the_results": {"notes": ["In HSE06 the crystal and the slab may have their open shells in different states, so its band edges are less sure.", "In the slab's middle, the orbitals that have a U started from the crystal's own filling. Near its faces they went on from a thinner slab's, which had started from that too. The free atoms were slightly shaken. Some or all of the outer Mo ions ended in another filling than the crystal's. The outer ions' other fillings weren't searched, and one may lie lower.", "The remaining notes are on the crystal's structure and ground state.", "In its magnetic order, a distortion strains the crystal by up to 0.4% and shifts atoms by up to 0.03 Å, which is averaged out in the structure that is given."]}, "run_times": {"this_property": ["The learned potential PET-OMat, first guess at the structure, which DFT may not use (40 atoms): 14 s on 4 vCPUs (Intel Xeon).", "The learned potential PET-OMat, screening and relaxations of candidate slabs, 6 runs: from 9 s (at most 96 atoms) to 9.3 min (at most 200 atoms, 8 faces) on 16 vCPUs, summing to 24 min.", "r²SCAN+U relaxation in a fixed cell, 9 runs (spin-polarised): from 62 s (40 atoms, 30 k-points, 6 steps) to 16 min (160 atoms, 4 k-points, cell with vacuum, 9 steps) on 16 vCPUs, summing to 53 min.", "r²SCAN+U single point, 13 runs (spin-polarised): from 23 s (40 atoms, 20 k-points) to 8.2 min (160 atoms, 4 k-points, cell with vacuum) on 16 vCPUs, summing to 31 min.", "r²SCAN+U single point with band energies, 4 runs (spin-polarised): from 15 s (40 atoms, 18 k-points, bands at 1 k-point) to 15 min (160 atoms, 4 k-points, bands at 14 k-points, cell with vacuum) on 16 vCPUs (Intel Xeon), summing to 40 min.", "HSE06 single point with band energies, 2 runs (40 atoms, 18 k-points, bands at 3 k-points, spin-polarised): 1.7 to 3.0 min each on 32 vCPUs (Intel Xeon).", "PBEsol+U single point, 2 runs (40 atoms, 6 k-points, spin-polarised): 15 to 19 s each on 4 vCPUs (AMD EPYC).", "PBEsol+U search for the lowest filling of the orbitals (40 atoms, 6 k-points, spin-polarised, light settings): 3.0 min on 4 vCPUs (AMD EPYC).", "HSE06 single point, 3 runs (spin-polarised, cell with vacuum): from 65 min (80 atoms, 2 k-points) to 5.8 h (120 atoms, 4 k-points) on 32 vCPUs (Intel Xeon), summing to 10 h.", "Together these used 373 vCPU-hours.", "These runs were for 3 cuts of its faces together."]}}